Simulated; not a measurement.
{"property": "capture of carriers at a defect's level", "host": "monoclinic HfO₂", "formula": "HfO2", "space_group": "P2_1/c", "defect": "Se on a site of O", "symbol": "Se_O", "level": "(+3/+2)", "lies_on": "site 2 of O's 2 kinds (3 Hf at a mean 2.08 Å in the crystal)", "series": ["Capture at the levels of Se_O in monoclinic HfO₂", "Capture at the (+3/+2) level of Se_O in monoclinic HfO₂, alone and with a neighbouring defect", "Capture at the (+3/+2) level of defects on a site of O in monoclinic HfO₂", "Capture at the (+3/+2) level of Se on an anion's site, in several hosts"], "method": "Every value is calculated by DFT, and not measured, in our plane-wave PAW DFT code. Each is under its method's name: the screened hybrid HSE06; DD-r²SCAN, which is r²SCAN with a share of 1/ε∞ = 0.22 of unscreened exact exchange; the middle-range hybrid HISS; or plain r²SCAN, whose gap is too narrow. The cell has 144 sites, on r²SCAN's lattice, with one mean-value k-point and smooth cutoffs centred on 510 eV (HSE06 and HISS) and 540 eV (DD-r²SCAN and r²SCAN). Each charge's start came from a search of many sites, shapes and spins in r²SCAN and HSE06. HSE06 relaxed those starts. To find two states that a downhill path joins, one charge's structure is then given the other charge and relaxed. Each method relaxed both states at those spins, and followed each along the line through the minima, with closed shells kept unpolarised. Lower electronic states were searched for at both minima's structures, and not at the other points. The points take a looser SCF tolerance than the default, which moved a test's energy by under 0.2 meV. Where the carrier leaves its orbital on the defect, the difference of the two curves is extended as a straight line. Levels have Kumagai and Oba's correction (Phys. Rev. B 89, 195205), and count from that method's own band edges. The ions beyond the cell are added, as a second vibration that a point charge displaces, to the relaxation energies, Huang–Rhys factors, light, barriers and cross-sections. Cross-sections follow Alkauskas, Yan and Van de Walle (Phys. Rev. B 90, 075202), on each method's anharmonic curves. All take HSE06's electron–phonon coupling with the bands within 26 meV of the edge, uncorrected for the cell's charge, and a point charge's Sommerfeld factor at HSE06's harmonic mean mass. That analysis is by our own code. There is no spin–orbit coupling, dispersion term, vibrational entropy or narrowing of the gap by vibrations.", "lab_check": {"result": "This kind missed most of the marks that were set before it was compared with measurements. Only its levels passed. The figures are HSE06's, mostly for Si, Ge and GaN, and no gate oxide or silicon nitride was checked.", "levels": "Passed in HSE06 and DD-r²SCAN, and missed in the other two. 55 of 57 were found, and missed by 0.13 eV on average (10% of the gap), and by up to 0.67. DD-r²SCAN's missed by 0.13, HISS's by 0.18 and r²SCAN's by 0.28. Differences within a host missed by 0.14 eV, which is 90% of their mean size, though those over 0.2 eV had the right sign in 93% of pairs. The only three in oxides (Ga₂O₃ and ZnO) were all about 0.4 eV too shallow (34 to 71% of their depth). HSE06's gaps of GaN and AlN are 8% too narrow, and the other hybrids' 5 to 16% too wide. Oxides' gaps may be further off.", "relaxation_energies": "Missed. 20 were too large by 0.17 eV on average (53% of the measured mean), as an offset and not a factor, and the other hybrids' were larger still. In GaN about 0.07 eV of that comes from how the measured ones are defined. Changes within a host were good to 28%, and those over 0.1 eV had the right sign in 96% of pairs. Ten phonon energies were 37% too low, largely as they leave out the ions beyond the cell.", "light": "Missed. All 16 energies were too low, by 0.45 eV on average (17%; DD-r²SCAN's missed by 12% and HISS's by 11%) and by up to 1.3 in ZnO, though changes over 0.2 eV within a host all had the right sign. Ten widths in GaN were within 11% on average, but their order was unreliable.", "cross_sections": "Missed badly. 30 of 44 got a value. The 16 that release under three times their relaxation energy were off by a median factor of 10, and by up to 10⁵. The other 14 were off by a median factor of about 6,000, and by up to 10¹⁰ or more, nearly all too low, as were all 7 at attractive centres.", "barriers": "Missed. The cross-sections' own had a value for only 11, which missed by 0.02 eV on average, or as much as their size. Of the 16 classical barriers on the curves, 8 were under 0.1 eV, and the rest were 0.12 to 2.3 eV. So a high barrier or a small cross-section here doesn't show that the real capture is slow."}, "known_error": "A random sample, of 69 levels of 25 defects, was repeated in HSE06 in a cell about twice as large, at one k-point. In gaps over 2 eV the levels moved by 0.3% of the gap on average, the relaxation energies by 1.5% of their mean and the barriers by 5% of theirs. In narrower gaps those were 1.3%, 7% and 27%, the last mostly in a few cases. Cross-sections typically moved under twofold, but at worst by over 10⁵ (in Ge). By the later, fuller set of those repeats, about one in nine distances between the minima, and one in seven Huang–Rhys factors, moved by 10% or more. Searching 26 crossings in all coordinates changed their barriers by about 20% of their mean, and lowered 5 by over 0.1 eV. In a small cell, VASP's HSE06 repeated 172 sums of the two relaxation energies to 0.3% of their mean in the wider gaps, and to 0.5% in the narrower. In one more it ended in another electronic state, and was 55% higher. A barrier that rests on an extended curve is rough. Searching 47 defects again, with three times the random moves, found a state that was over 0.1 eV lower at 5 of their 154 stable charges (3%), all in oxides.", "definitions": "Q is the mass-weighted distance along the straight line from the higher charge's minimum (x = 0) to the lower's (x = 1). A charge's relaxation energy is its energy at the other's structure above its own minimum. Its phonon energy is from the cell's curvature along Q about that minimum, and its Huang–Rhys factor counts the phonons in its relaxation. A barrier on the curves is the least classical energy at which the two states meet, with the carrier at its band's edge. Tunnelling or a crossing off the line can make a real activation energy far lower, and a repulsive centre's field adds to it. Marcus's is (released − λ)²/4λ, for the mean relaxation energy λ, where the two are within twofold. A capture is inverted if it releases more than the final charge's relaxation energy. Light's energies are vertical ones, between the level and that band's edge. They're given where they lie in the gap and both charges keep the carrier on the defect, and don't show that it glows. A width is at half height, for a Gaussian. It takes one vibration along the line for all those in the cell, and so is narrower than they would give wherever soft and stiff ones both take part. A cross-section is for direct capture by many phonons alone, into one final structure, and is the coefficient over √(3kT/m), with the density-of-states mass. It leaves out capture through excited or hydrogen-like states, other vibrations, Auger capture and light, so a real one can be far larger. The carrier is taken to be in its band, though many oxides trap holes by themselves. A host's atom between the sites, with an empty site beside it, has sometimes just swung aside by about 1 Å, with its bonds whole. A small v is a vacancy.", "notes_with_values_in_HSE06_unless_they_name_another_method": ["In this host HSE06 traps a hole with no defect, about 0.11 eV from its band's edge. So a defect binds one only by as much as its level is deeper than that."], "band_gap_eV": {"HSE06": 5.72, "DD-r²SCAN": 6.58, "HISS": 6.58, "r²SCAN": 4.59}, "level_above_valence_band_eV": {"HSE06": 1.24, "DD-r²SCAN": 1.64, "HISS": 1.67, "r²SCAN": 0.57}, "distance_between_the_minima_u½Å": {"HSE06": 3.64, "DD-r²SCAN": 3.97, "HISS": 4.16, "r²SCAN": 3.31}, "longest_move_of_an_atom_Å": {"HSE06": 0.24, "DD-r²SCAN": 0.26, "HISS": 0.28, "r²SCAN": 0.21}, "part_of_each_relaxation_energy_from_ions_beyond_the_cell_eV": 0.28, "states": [{"charge": 3, "net_spin_μB": 1, "structure_in_HSE06": "One Se lies between the sites, with 2 O at 1.93 to 1.98 Å and 3 Hf at 2.55 to 2.83 Å. A 3-fold site of O is empty, 1.51 Å from the Se.", "relaxation_energy_eV": {"HSE06": 1.08, "DD-r²SCAN": 1.15, "HISS": 1.24, "r²SCAN": 0.91}, "phonon_energy_meV": {"HSE06": 28, "DD-r²SCAN": 27, "HISS": 29, "r²SCAN": 26}, "Huang_Rhys_factor": {"HSE06": 32.0, "DD-r²SCAN": 35.0, "HISS": 37.0, "r²SCAN": 27.0}}, {"charge": 2, "net_spin_μB": 0, "structure_in_HSE06": "One Se lies between the sites, with 2 O at 1.88 to 2.36 Å and 3 Hf at 2.54 to 2.62 Å. A 3-fold site of O is empty, 1.39 Å from the Se.", "relaxation_energy_eV": {"HSE06": 1.09, "DD-r²SCAN": 1.16, "HISS": 1.24, "r²SCAN": 0.98}, "phonon_energy_meV": {"HSE06": 23, "DD-r²SCAN": 23, "HISS": 24, "r²SCAN": 23}, "Huang_Rhys_factor": {"HSE06": 38.0, "DD-r²SCAN": 41.0, "HISS": 44.0, "r²SCAN": 34.0}}], "electron_capture": {"reaction": "Se_O(+3) + e⁻ → Se_O(+2)", "centre": "attractive", "energy_released_eV": {"HSE06": 4.48, "DD-r²SCAN": 4.94, "HISS": 4.9, "r²SCAN": 4.02}, "barrier_on_the_curves_eV": {"HSE06": "over 2.5", "DD-r²SCAN": "over 2.5", "HISS": "over 2.5", "r²SCAN": "over 2.5"}, "Marcus's_barrier_eV": {"HSE06": "over 2.5", "DD-r²SCAN": "over 2.5", "HISS": "over 2.5", "r²SCAN": "over 2.5"}, "emitted_light_eV": {"HSE06": 3.4, "DD-r²SCAN": 3.78, "HISS": 3.67, "r²SCAN": 3.04}, "its_width_at_0_K_eV": {"HSE06": 0.47, "DD-r²SCAN": 0.47, "HISS": 0.47, "r²SCAN": 0.47}, "absorbed_light_that_frees_the_carrier_eV": {"HSE06": 5.56, "DD-r²SCAN": 6.1, "HISS": 6.15}, "doubts_on_the_cross_section": "In HSE06 the capture releases over three times its relaxation energy, where one vibration gives far too little, and other routes usually take over. An attractive centre often captures much faster through its hydrogen-like states.", "direct_multiphonon_cross_section_at_300_K_cm²": {"HSE06": "under 1e-24", "DD-r²SCAN": "under 1e-24", "HISS": "under 1e-24", "r²SCAN": "under 1e-24"}, "in_HSE06": {"coupling_eV_per_u½Å": 0.019, "coupling_taken_at": "Se_O(+2)", "Sommerfeld_factor_at_300_K": 31.0}}, "hole_capture": {"reaction": "Se_O(+2) + h⁺ → Se_O(+3)", "centre": "repulsive", "energy_released_eV": {"HSE06": 1.24, "DD-r²SCAN": 1.64, "HISS": 1.67, "r²SCAN": 0.57}, "barrier_on_the_curves_eV": {"HSE06": 0.01, "DD-r²SCAN": 0.07, "HISS": 0.05, "r²SCAN": 0.04}, "Marcus's_barrier_eV": {"HSE06": 0.01, "DD-r²SCAN": 0.05, "HISS": 0.04, "r²SCAN": 0.04}, "emitted_light_eV": {"HSE06": 0.16, "DD-r²SCAN": 0.48, "HISS": 0.43}, "absorbed_light_that_frees_the_carrier_eV": {"HSE06": 2.32, "DD-r²SCAN": 2.8, "HISS": 2.91, "r²SCAN": 1.55}, "doubts_on_the_cross_section": "The coupling along the line is very weak, as it is where symmetry forbids it, so other vibrations, or a band just past the edge, may carry the capture. A point charge overstates the repulsion of so heavy or weakly screened a carrier.", "direct_multiphonon_cross_section_at_300_K_cm²": {"HSE06": 5.9e-23, "DD-r²SCAN": 1.4e-23, "HISS": 2.3e-23, "r²SCAN": 1.4e-23}, "its_range_among_the_hybrids_in_decades": 0.6, "in_HSE06": {"coupling_eV_per_u½Å": 0.0004, "coupling_taken_at": "Se_O(+3)", "Sommerfeld_factor_at_300_K": 6.9e-06, "coefficient_at_300_K_cm³_per_s": 3.9e-16, "cross_section_cm²": {"150 K": 1.6e-24, "450 K": 3e-22}, "its_activation_energy_near_300_K_eV": 0.11}}, "agreement_between_methods": {"the_level_lies": {"in the gap's lower half": "HSE06, DD-r²SCAN, HISS and r²SCAN"}, "the_lower_barrier_on_the_curves_is": {"the hole's": "HSE06, DD-r²SCAN, HISS and r²SCAN"}, "the_electron's_capture_is": {"inverted": "HSE06, DD-r²SCAN, HISS and r²SCAN"}, "the_hole's_capture_is": {"inverted": "HSE06, DD-r²SCAN and HISS", "not inverted": "r²SCAN"}, "range_of_λ_among_the_hybrids_as_percent_of_its_mean": 14}, "atoms_in_HSE06": {"orbital_that_takes_the_carrier": "By Löwdin's projections at x = 0.5 and one k-point, which can make like atoms differ, it has 42% on Se1 (mostly p), 16% on O1 (mostly p), 8% on O5 (mostly p), 6% on Hf2 (mostly d) and 6% on O2 (mostly p), and 2% on the half of the atoms that is furthest from the defect.", "bonds_and_near_distances_that_change_most_Å_from_+3_to_+2": ["O1–Se1 1.927 → 2.362", "Hf2–Se1 2.828 → 2.619", "Hf6–Se1 3.327 → 3.482", "Hf5–Se1 3.253 → 3.390", "Hf7–Se1 3.491 → 3.360", "O2–Se1 1.981 → 1.883"], "columns": "atom | place at x = 0, in Å from the defect's middle | move to x = 1, in Å | moments at x = 0 and 1, in μB | Bader charges likewise", "nearest_atoms": ["Se1 | 0.06 0.38 -0.65 | 0.04 -0.23 0.02 | 0.42 0.00 | 0.36 -0.07", "O1 | -0.59 2.15 -0.29 | -0.12 0.17 0.06 | 0.14 0.00 | -1.22 -1.33", "O2 | 0.29 -1.18 -1.85 | 0.04 -0.08 -0.02 | 0.09 0.00 | -1.25 -1.22", "Hf1 | 0.69 0.35 2.65 | 0.02 -0.01 -0.01 | 0.01 0.00 | 2.75 2.75", "O3 | 1.99 -0.87 1.50 | 0.09 -0.03 0.05 | 0.03 0.00 | -1.42 -1.42", "Hf2 | 1.25 -2.13 -0.10 | 0.02 0.00 0.04 | 0.05 0.00 | 2.71 2.67", "Hf3 | -2.21 0.70 0.45 | 0.07 0.05 -0.06 | 0.02 0.00 | 2.65 2.66", "O4 | -1.09 1.26 2.14 | 0.01 -0.01 0.02 | 0.01 0.00 | -1.37 -1.37", "O5 | -0.14 1.39 -2.95 | 0.02 0.06 -0.07 | 0.11 0.00 | -1.31 -1.35", "Hf4 | 1.67 0.34 -2.76 | -0.04 0.03 0.01 | 0.01 0.00 | 2.74 2.73", "O6 | -0.62 -2.86 -0.25 | 0.01 -0.03 -0.01 | 0.01 0.00 | -1.36 -1.37", "O7 | -0.49 -1.22 3.18 | 0.02 -0.02 -0.01 | 0.00 0.00 | -1.37 -1.37", "O8 | 2.30 1.83 -1.31 | -0.01 -0.01 0.01 | 0.00 0.00 | -1.40 -1.41", "Hf5 | 1.20 3.37 -0.06 | -0.09 -0.04 0.01 | 0.01 0.00 | 2.77 2.77", "Hf6 | -1.38 2.90 -2.26 | 0.03 -0.02 0.04 | 0.01 0.00 | 2.79 2.78", "Hf7 | -1.44 -2.35 -2.22 | -0.01 -0.02 0.00 | 0.00 0.00 | 2.77 2.77"]}, "curves_in_HSE06": {"columns": "x | Q in u½Å | the cell's energy in eV above its own minimum, of Se_O(+3) | of Se_O(+2). Brackets mark a point that the curve leaves out, as one charge's electrons are changing their state there or before it, and a dash one that wasn't obtained.", "points": ["-1.01 | -3.67 | 2.681 | 5.193", "-0.82 | -2.97 | 1.470 | 3.658", "-0.60 | -2.19 | 0.658 | 2.480", "-0.38 | -1.39 | 0.224 | 1.675", "0.00 | 0.00 | 0.000 | 0.802", "0.25 | 0.91 | 0.064 | 0.446", "0.50 | 1.82 | 0.230 | 0.200", "0.75 | 2.73 | 0.475 | 0.051", "1.00 | 3.64 | 0.795 | 0.000", "1.42 | 5.16 | 1.486 | 0.154", "1.81 | 6.61 | (2.206) | 0.617", "2.21 | 8.03 | – | 1.415", "2.61 | 9.49 | – | 2.615"]}, "host_crystal": {"primitive_cell_Å": ["5.1136 0.0000 -0.0068", "0.0000 5.1816 0.0000", "-0.8647 0.0000 5.2237"], "supercell_matrix": [[-1, 2, -1], [1, 2, 1], [2, -1, -1]], "nearest_image_Å": 12.4, "means_over_directions_in_r²SCAN": {"optical_permittivity": 4.55, "static_permittivity": 17.6, "mean_longitudinal_optical_phonon_meV": 83}, "masses_of_one_band_and_valley_in_HSE06": {"electron": {"density_of_states": 1.6, "harmonic_mean": 1.3}, "hole": {"density_of_states": 3.1, "harmonic_mean": 2.7}}}, "notes_on_the_results": {"notes_with_values_in_HSE06_unless_they_name_another_method": ["In Se_O(+3), Se has left its site.", "Se_O(+3) is never the lowest charge (a negative U), by at least 0.59 eV: +4 and +2 are equal at 1.83 eV from the valence band's edge, though their lowest states and its own aren't all on one kind of site.", "In Se_O(+2), Se has left its site."]}, "run_times": ["HSE06 relaxation and search for lower electronic states in our DFT code, 3 runs (144 atoms): 30 to 35 s each on one H100.", "HSE06 in our DFT code: both charges' relaxations, the points of both curves, and the searches for lower electronic states (144 atoms): 216 s on one H100.", "HSE06 relaxation of the perfect supercell, and band edges in the primitive cell, in our DFT code (144 atoms): 19 s on one H200.", "HSE06 electron–phonon couplings with the band edges in our DFT code (144 atoms): 169 s on one H100.", "DD-r²SCAN in our DFT code: both charges' relaxations, the points of both curves, and the searches for lower electronic states (144 atoms): 291 s on one H100.", "DD-r²SCAN relaxation of the perfect supercell, and band edges in the primitive cell, in our DFT code (144 atoms): 17 s on one H200.", "HISS in our DFT code: both charges' relaxations, the points of both curves, and the searches for lower electronic states (144 atoms): 291 s on one H100.", "HISS relaxation of the perfect supercell, and band edges in the primitive cell, in our DFT code (144 atoms): 49 s on one H200.", "r²SCAN in our DFT code: both charges' relaxations, the points of both curves, and the searches for lower electronic states (144 atoms): 1,744 s on 32 vCPUs (Intel Xeon).", "r²SCAN relaxation of the perfect supercell, and band edges in the primitive cell, in our DFT code (144 atoms): 20 s on 32 vCPUs (AMD EPYC)."]}